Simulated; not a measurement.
{"material": "amorphous SiO₂/largely crystalline HfO₂ with an oxide layer of 50% Ta and 50% V", "family": "dipole layers between amorphous silica and largely crystalline hafnia", "design": {"dopant": "Ta", "codopant": "V", "share": 50}, "added_cations_1e14_per_cm2": {"Ta": 3.63, "V": 3.63}, "method": "Learned potentials made this structure. NEP89 quenched the two films, and PET-MAD relaxed them, and then, with every mass set to 25 u, melted the middle of the stack at 5000 K, held it at 3200 K for 4.5 ps, cooled it to 1400 K in 9 ps and then to 100 K, and relaxed it. r²SCAN at 500 eV (PAW, Γ point, dipole correction) then relaxed it for up to 12 steps, towards 0.12 eV/Å. Atoms tagged 0 stayed where the potentials put them, and those tagged 2 moved as one body. The undoped stacks' and crystalline oxides' values were calculated beforehand in the DFT code, with the same PAW files. A threshold shift is the vacuum step of a blank, which is the same stack with a layer of HfO₂, less this stack's.", "check_against_measurements": "This method missed its check: for six elements, differences between mean shifts were 0.32 V off, where 0.25 was allowed and predicting no change gives 0.44. That supports a large change's direction, and not its size. The other quantities are unchecked. No measured shift was compared for V.", "limits": "There is no silicon channel, gate metal or fixed charge, and the layer was put at the interface by hand. The potentials have no explicit long-range electrostatics. PET-MAD's energies favour large dipoles more than r²SCAN's do, so it probably exaggerates differences between layers. The slab's free faces can set its gap. The melt's height is fixed by an assumed volume for each oxide, which the added thickness mostly repeats.", "note": "This is one small glass. Its step scatters from glass to glass by 0.6 to 1.2 V, depending on the layer, so only the mean of many is a prediction. A state's shares are as the DFT code divides it among the atoms, and another division would give other shares.", "zero_of_the_shifts": "The blank only adds HfO₂ to HfO₂, which should shift nothing, yet its vacuum step lies 0.26 ± 0.05 V from that of the stack with no layer, for an unknown cause. So the zero of these shifts is unsure by about that much, and those from the blank were mostly more negative than the measured ones.", "threshold_shift_of_all_cells_V": {"mean": -0.324, "standard_error": 0.056, "cells": 124, "mean_from_the_stack_with_no_layer": -0.07}, "r2SCAN": {"vacuum_step_hafnia_less_silica_eV": -0.172, "slab_gap_eV": 0.54, "highest_filled_state_shares": {"Si": 0.0, "O": 0.93, "Hf": 0.07, "V": 0.0, "Ta": 0.0}, "lowest_empty_state_shares": {"Si": 0.0, "O": 0.27, "Hf": 0.01, "V": 0.66, "Ta": 0.06}, "threshold_shift_V": -1.368, "largest_force_left_eV_per_angstrom": 0.112, "dopants": {"Ta": {"effective_coordination_number": 4.81, "oxygen_bond_angstrom": 1.924, "share_of_its_oxygens_on_Si": 0.2, "share_of_its_oxygens_on_Hf": 0.7}, "V": {"effective_coordination_number": 4.0, "oxygen_bond_angstrom": 1.73, "share_of_its_oxygens_on_Si": 0.12, "share_of_its_oxygens_on_Hf": 0.62}}, "Si_O_Si_bridges": 43, "oxygens_on_one_Si": 10, "O_O_bonds": 0}, "structure_from_the_learned_potentials": {"cell_angstrom": [10.5, 10.5, 30.0], "elements": "Si O Si O O O O Si Si Si O Si Si O O O O O Si O O O Si Si O O Si O O Si Si O Si O O O O O Si O O Si O O O O O Si Si O O O O Si Si O O O O O O Si Si O O O O Si O Si O O O Hf Hf O Hf Hf O Hf Hf O O O O O O O O O Hf Hf Hf O O O O O O O Hf Hf Hf Hf O O O O Hf O O O Hf O O Hf O O O O O Hf O O O O O Hf O O O O Hf O Hf Hf Hf Hf O O O O O Hf O V O O O O O O Ta O O O Ta O O O V O O O O O O Ta V V Ta O", "tags": "1111100100001101100111010101011000010011100001010010110000011100101110112221112112112111112221111212111212121111121222121121221211121111121112211111111111111111111111111111", "positions_angstrom": [[6.409, 6.843, 9.602], [4.724, 8.27, 14.874], [1.308, 2.533, 10.232], [1.708, 1.121, 14.442], [7.012, 0.612, 9.315], [4.228, 0.771, 5.955], [3.615, 0.023, 8.31], [0.423, 6.798, 10.028], [8.544, 1.323, 6.071], [1.654, 8.799, 6.575], [7.317, 7.693, 6.052], [6.32, 3.353, 6.107], [8.467, 5.641, 11.664], [7.713, 2.946, 9.914], [10.498, 6.438, 8.496], [3.122, 1.726, 16.429], [9.904, 5.916, 10.952], [3.289, 8.769, 6.406], [4.272, 9.977, 6.925], [6.684, 8.402, 9.984], [2.939, 10.204, 18.067], [10.106, 10.121, 15.21], [1.027, 1.058, 5.786], [6.479, 2.162, 9.141], [3.034, 5.487, 7.972], [5.037, 2.346, 9.882], [7.544, 6.204, 6.695], [0.102, 8.294, 10.615], [8.376, 9.32, 7.935], [4.144, 3.211, 10.916], [8.705, 2.745, 11.223], [3.107, 3.1, 7.081], [0.102, 6.146, 6.916], [7.594, 2.522, 5.522], [7.888, 10.376, 5.655], [10.31, 2.683, 10.829], [9.104, 5.886, 6.388], [1.35, 9.315, 8.117], [3.167, 1.704, 14.798], [9.586, 0.058, 10.012], [8.465, 4.096, 12.084], [2.081, 4.222, 7.616], [1.308, 1.248, 7.392], [0.946, 4.78, 6.609], [2.177, 1.953, 5.008], [2.6, 2.76, 11.216], [8.712, 1.345, 7.715], [6.675, 9.01, 11.476], [7.343, 9.203, 6.655], [6.665, 4.953, 6.114], [5.014, 3.203, 12.281], [1.139, 9.95, 5.528], [5.741, 10.334, 11.772], [3.427, 5.932, 9.496], [8.544, 0.18, 8.839], [5.803, 9.532, 7.047], [6.145, 2.661, 7.586], [0.892, 7.412, 6.267], [7.179, 6.339, 8.274], [8.272, 1.514, 12.176], [1.428, 3.599, 8.993], [4.732, 3.776, 13.748], [2.012, 0.276, 8.503], [4.918, 3.121, 5.27], [2.046, 6.558, 10.162], [10.025, 1.533, 5.426], [1.601, 0.953, 9.882], [9.75, 9.508, 11.235], [3.967, 4.713, 10.384], [3.613, 2.255, 5.781], [4.783, 6.834, 9.429], [8.264, 9.203, 11.87], [2.049, 9.531, 23.143], [9.055, 7.86, 24.273], [0.316, 5.423, 22.665], [9.347, 9.591, 20.34], [5.308, 9.531, 21.011], [8.747, 0.577, 13.868], [9.064, 4.434, 23.17], [3.175, 8.404, 17.163], [7.186, 4.494, 19.288], [7.305, 6.615, 24.401], [9.662, 6.626, 15.81], [3.834, 8.439, 20.723], [5.553, 1.468, 23.847], [0.733, 0.947, 21.647], [8.143, 1.711, 15.531], [4.092, 3.015, 18.82], [0.631, 4.749, 14.847], [1.308, 1.592, 18.789], [3.796, 0.132, 23.68], [7.297, 0.132, 23.692], [5.552, 7.868, 24.267], [4.12, 0.716, 21.76], [6.956, 0.7, 21.669], [2.781, 7.087, 18.59], [3.386, 5.624, 20.662], [3.807, 9.054, 24.983], [0.17, 9.935, 17.879], [9.055, 1.464, 23.863], [9.646, 8.426, 16.938], [0.242, 3.451, 19.087], [1.263, 0.688, 16.752], [3.816, 5.426, 22.663], [5.592, 5.373, 18.601], [2.054, 1.468, 23.845], [7.6, 5.941, 20.661], [2.044, 6.961, 22.466], [7.756, 0.217, 19.77], [3.768, 3.279, 21.735], [9.128, 7.455, 18.48], [4.01, 6.286, 16.605], [1.969, 2.627, 22.169], [5.566, 4.44, 23.16], [5.767, 1.004, 16.644], [0.294, 0.13, 23.69], [5.546, 6.96, 22.461], [3.805, 6.613, 24.404], [2.237, 9.564, 15.74], [0.301, 9.05, 24.992], [6.277, 6.076, 15.504], [4.277, 1.23, 18.156], [7.295, 9.053, 24.992], [1.355, 9.198, 20.164], [2.064, 4.438, 23.162], [0.306, 6.609, 24.41], [7.062, 8.774, 20.37], [7.32, 5.424, 22.663], [9.289, 1.503, 19.531], [3.314, 3.219, 14.277], [9.081, 4.378, 18.697], [5.554, 9.533, 23.131], [3.628, 5.041, 18.759], [0.641, 3.692, 21.081], [1.338, 9.634, 13.912], [8.885, 7.519, 20.441], [5.532, 2.433, 22.076], [2.051, 7.863, 24.272], [7.778, 8.099, 15.856], [0.232, 6.494, 20.728], [7.893, 9.981, 17.659], [9.058, 6.957, 22.465], [9.049, 9.527, 23.146], [2.128, 7.408, 20.462], [6.891, 10.168, 14.454], [6.725, 2.421, 16.086], [5.65, 0.401, 19.41], [6.932, 3.198, 17.506], [7.145, 5.996, 10.792], [0.555, 7.723, 13.886], [3.08, 9.331, 12.875], [1.709, 4.472, 18.368], [4.852, 9.628, 13.338], [2.66, 6.536, 14.619], [4.675, 5.38, 13.696], [8.481, 4.378, 15.284], [6.627, 9.58, 16.354], [9.969, 2.385, 13.961], [0.154, 2.535, 16.567], [8.345, 6.42, 13.114], [1.063, 6.58, 15.058], [5.188, 8.898, 17.271], [1.184, 7.502, 16.559], [6.786, 3.394, 20.874], [5.94, 8.096, 12.602], [4.374, 0.784, 14.222], [5.852, 3.278, 14.83], [0.379, 0.232, 19.888], [10.06, 3.448, 15.218], [4.614, 6.523, 15.073], [8.071, 6.202, 14.951], [10.412, 10.229, 12.528]]}, "structure_after_r2SCAN": {"cell_angstrom": [10.5, 10.5, 30.0], "elements": "Si O Si O O O O Si Si Si O Si Si O O O O O Si O O O Si Si O O Si O O Si Si O Si O O O O O Si O O Si O O O O O Si Si O O O O Si Si O O O O O O Si Si O O O O Si O Si O O O Hf Hf O Hf Hf O Hf Hf O O O O O O O O O Hf Hf Hf O O O O O O O Hf Hf Hf Hf O O O O Hf O O O Hf O O Hf O O O O O Hf O O O O O Hf O O O O Hf O Hf Hf Hf Hf O O O O O Hf O V O O O O O O Ta O O O Ta O O O V O O O O O O Ta V V Ta O", "tags": "1111100100001101100111010101011000010011100001010010110000011100101110112221112112112111112221111212111212121111121222121121221211121111121112211111111111111111111111111111", "positions_angstrom": [[6.447, 6.842, 9.628], [4.718, 8.332, 14.929], [1.344, 2.546, 10.241], [1.955, 1.295, 14.434], [7.017, 0.611, 9.311], [4.228, 0.771, 5.955], [3.615, 0.023, 8.31], [0.472, 6.803, 10.015], [8.544, 1.323, 6.071], [1.654, 8.799, 6.575], [7.317, 7.693, 6.052], [6.32, 3.353, 6.107], [8.542, 5.647, 11.66], [7.725, 2.948, 9.906], [10.498, 6.438, 8.496], [3.454, 1.883, 16.398], [9.969, 5.907, 10.93], [3.289, 8.769, 6.406], [4.272, 9.977, 6.925], [6.73, 8.386, 10.046], [3.338, 10.286, 17.918], [10.29, 10.16, 15.091], [1.027, 1.058, 5.786], [6.49, 2.158, 9.139], [3.034, 5.487, 7.972], [5.03, 2.321, 9.843], [7.544, 6.204, 6.695], [0.181, 8.306, 10.582], [8.376, 9.32, 7.935], [4.187, 3.203, 10.902], [8.738, 2.758, 11.204], [3.107, 3.1, 7.081], [0.102, 6.146, 6.916], [7.594, 2.522, 5.522], [7.888, 10.376, 5.655], [10.339, 2.705, 10.805], [9.104, 5.886, 6.388], [1.35, 9.315, 8.117], [3.428, 1.866, 14.773], [9.607, 0.055, 9.986], [8.503, 4.103, 12.073], [2.081, 4.222, 7.616], [1.308, 1.248, 7.392], [0.946, 4.78, 6.609], [2.177, 1.953, 5.008], [2.643, 2.762, 11.224], [8.712, 1.345, 7.715], [6.797, 8.976, 11.548], [7.343, 9.203, 6.655], [6.665, 4.953, 6.114], [5.151, 3.208, 12.198], [1.139, 9.95, 5.528], [5.904, 10.328, 11.814], [3.463, 5.928, 9.487], [8.544, 0.18, 8.839], [5.803, 9.532, 7.047], [6.145, 2.661, 7.586], [0.892, 7.412, 6.267], [7.179, 6.339, 8.274], [8.352, 1.52, 12.153], [1.458, 3.605, 9.0], [5.048, 3.833, 13.67], [2.012, 0.276, 8.503], [4.918, 3.121, 5.27], [2.09, 6.558, 10.149], [10.025, 1.533, 5.426], [1.62, 0.965, 9.879], [9.848, 9.524, 11.215], [4.0, 4.698, 10.357], [3.613, 2.255, 5.781], [4.821, 6.83, 9.441], [8.396, 9.164, 11.878], [2.472, 9.682, 23.039], [9.478, 8.01, 24.169], [0.739, 5.574, 22.561], [9.762, 9.752, 20.283], [5.726, 9.657, 20.924], [8.929, 0.654, 13.85], [9.487, 4.584, 23.066], [3.55, 8.539, 16.977], [7.59, 4.668, 19.189], [7.728, 6.765, 24.297], [10.011, 6.751, 15.694], [4.222, 8.594, 20.689], [5.976, 1.618, 23.743], [1.158, 1.087, 21.554], [8.426, 1.748, 15.559], [4.507, 3.178, 18.725], [0.861, 4.798, 14.733], [1.779, 1.71, 18.717], [4.219, 0.283, 23.576], [7.72, 0.282, 23.588], [5.975, 8.019, 24.163], [4.543, 0.874, 21.65], [7.373, 0.861, 21.569], [3.259, 7.256, 18.449], [3.809, 5.768, 20.543], [4.23, 9.205, 24.879], [0.542, 10.063, 17.789], [9.478, 1.614, 23.759], [10.051, 8.545, 16.832], [0.648, 3.591, 18.974], [1.623, 0.846, 16.734], [4.239, 5.577, 22.559], [6.01, 5.556, 18.472], [2.477, 1.618, 23.741], [8.022, 6.098, 20.554], [2.467, 7.111, 22.362], [8.178, 0.384, 19.708], [4.191, 3.442, 21.643], [9.578, 7.603, 18.395], [4.261, 6.076, 16.436], [2.399, 2.79, 22.079], [5.989, 4.591, 23.056], [6.063, 1.105, 16.628], [0.718, 0.28, 23.586], [5.969, 7.11, 22.357], [4.228, 6.763, 24.3], [2.428, 9.71, 15.662], [0.724, 9.2, 24.888], [6.568, 6.317, 15.502], [4.611, 1.36, 18.151], [7.718, 9.203, 24.888], [1.768, 9.315, 20.032], [2.488, 4.588, 23.058], [0.729, 6.759, 24.306], [7.49, 8.921, 20.286], [7.743, 5.575, 22.559], [9.728, 1.644, 19.416], [3.617, 3.376, 14.26], [9.476, 4.509, 18.588], [5.977, 9.683, 23.027], [4.047, 5.188, 18.63], [1.072, 3.821, 20.962], [1.517, 9.792, 13.853], [9.306, 7.68, 20.361], [5.95, 2.595, 21.986], [2.474, 8.014, 24.168], [8.147, 8.218, 15.836], [0.659, 6.635, 20.627], [8.299, 10.12, 17.643], [9.481, 7.107, 22.361], [9.472, 9.678, 23.042], [2.557, 7.526, 20.342], [7.106, 10.238, 14.468], [7.009, 2.506, 16.055], [6.043, 0.531, 19.313], [7.25, 3.311, 17.449], [7.207, 5.996, 10.803], [0.918, 7.835, 13.767], [3.26, 9.489, 12.817], [2.108, 4.618, 18.269], [4.996, 9.702, 13.389], [2.961, 6.447, 14.4], [5.116, 5.433, 13.597], [8.751, 4.475, 15.302], [7.015, 9.688, 16.381], [10.142, 2.456, 13.909], [0.443, 2.664, 16.541], [8.521, 6.453, 13.092], [1.401, 6.632, 14.902], [5.595, 8.918, 17.222], [1.624, 7.523, 16.39], [7.187, 3.536, 20.743], [6.077, 8.112, 12.718], [4.605, 0.893, 14.215], [6.191, 3.302, 14.707], [0.8, 0.358, 19.827], [10.309, 3.522, 15.174], [4.892, 6.532, 14.989], [8.37, 6.306, 14.946], [10.557, 10.296, 12.448]]}, "run_times": ["melt and quench of 2 cells with the learned potential PET-MAD, 64 runs (172 atoms): 1,992 to 7,139 s each on 4 vCPUs (AMD EPYC, Intel Xeon).", "r²SCAN relaxation, 128 runs (172 atoms): 123 to 1,000 s each on 16 vCPUs (AMD EPYC, Intel Xeon).", "HSE06 single point, 4 runs (172 atoms): 624 to 1,039 s each on 16 vCPUs (AMD EPYC, Intel Xeon)."]}